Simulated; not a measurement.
{"formula": "ScAs3O9", "space_group": "Cc", "property": "refractive index and optical absorption", "method": {"name": "r²SCAN by independent particles, moved to HSE06's gap, without excitons, local fields, phonons or spin–orbit coupling", "program": "dft", "known_error": "In our tests on 54 crystals with direct gaps over 1.2 eV, it missed the refractive index measured below the gap by 3% on average, while Abbe numbers were about a quarter too high, and absorption near the edge was often only half the measured."}, "notes": ["The remaining notes are on the crystal's structure and ground state.", "The gap in r²SCAN is typically 20 to 30% too narrow, by our tests."], "structure": {"cell": {"a": 14.098, "b": 6.803, "c": 10.083, "beta": 127.53}, "sites": [["Sc", "4a", 0, 0.2323, 0], ["As", "4a", 0.1373, 0.107, 0.8233], ["As", "4a", 0.2382, 0.4435, 0.7203], ["As", "4a", 0.3606, 0.0791, 0.6731], ["O", "4a", 0.0259, 0.1107, 0.8338], ["O", "4a", 0.1296, 0.0526, 0.1952], ["O", "4a", 0.1483, 0.3425, 0.7673], ["O", "4a", 0.1521, 0.3935, 0.0761], ["O", "4a", 0.2519, 0.2579, 0.6124], ["O", "4a", 0.2784, 0.0954, 0.0162], ["O", "4a", 0.3664, 0.488, 0.3941], ["O", "4a", 0.4019, 0.0255, 0.3474], ["O", "4a", 0.4621, 0.1721, 0.6605]], "relaxed_in": "r²SCAN", "starting_structure": "a calculated one from the Alexandria database"}, "values": {"refractive_index_at_long_wavelengths": 1.71, "electronic_permittivity": 2.93, "refractive_index_at_589_nm": 1.73, "refractive_index_at_589_nm_by_polarisation": {"along b": 1.72, "at 48° from c": 1.73, "at 11° from a": 1.75}, "birefringence_at_long_wavelengths": 0.026, "birefringence_at_589_nm": 0.027, "abbe_number": 44, "onset_of_direct_absorption_at_1_per_μm_eV": 5.82, "onset_above_band_gap_eV": 0.42, "onset_of_direct_absorption_at_10_per_μm_eV": 6.26, "direct_absorption_at_589_nm_per_μm": 0, "efficiency_of_an_ideal_solar_cell_0.5_μm_thick_by_direct_absorption_percent": 0.0}, "ground_state": {"method": "r²SCAN", "program": "dft", "energy_above_hull_meV_per_atom": 20, "magnetic_order": "none"}, "notes_on_the_results": {"notes": ["Every transition is moved up by 1.26 eV, which makes the least direct gap 5.48 eV, as in HSE06. The band gap in HSE06 is 5.40 eV, and without phonons nothing is absorbed between the two.", "The transition across r²SCAN's least direct gap, at Γ, is weak: its Kane energy 2|p|²/m is 0.15 eV, as a mean over polarisations. The first transition at that point whose mean Kane energy is 1 eV or more lies 0.87 eV higher.", "Direct absorption that is under 1 per μm, but can still matter in a thick piece, begins at the least direct gap of 5.48 eV.", "Some polarisation reaches 1 per μm at 5.71 eV, and at 5.97 eV all of them do, a spread of 0.26 eV. The first polarisation lies along b and the last at 13° from c, 90° apart.", "Up to 12 eV, the mean ε₂, smoothed, has peaks of 3.4 at 8.2 eV and 2.7 at 10.4 eV.", "The onsets share the error of HSE06's gap. In our tests on crystals other than halides to which it gave 4 to 6 eV, HSE06 missed 14 measured band gaps by 0.4 eV on average, nearly always too narrow, and 28 edges of absorption by as much, either way."]}, "run_times": {"this_property": ["HSE06 single point with band energies (26 atoms, 18 k-points, bands at 6 k-points): 64 s on 16 vCPUs (AMD EPYC).", "r²SCAN single point with independent-particle optics, 2 runs (26 atoms, 45 k-points): 55 s (1 k-point for the optics, 56 empty bands) and 13 min (91 empty bands) on 4 vCPUs (AMD EPYC).", "Together these used 72 vCPU-minutes."]}}